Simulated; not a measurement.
{"formula": "Nb6SnTe", "space_group": "Pm-3", "property": "optical response and colour of a metal", "method": {"name": "r²SCAN", "program": "dft", "known_error": "In our tests on 21 metals, its reflectance near 633 nm missed the measured one by 4 percentage points in the median, but by 19 to 28 in copper, TiN and AuAl₂, and in an earlier test by 38 in VN."}, "notes": ["The spectrum is that of independent particles, without local fields or spin–orbit coupling. The free electrons' damping isn't calculated, but taken as 0.1 eV. The transitions between bands are smeared by 0.1 eV, and their lifetimes, which would smooth peaks and dips, are left out.", "A reflectance is a flat surface's at normal incidence, and the colour is that of its mirror reflection in daylight. They and ε are means over polarisations. The film is free-standing and has that mean ε, and the sunlight is AM1.5G. The sphere is far smaller than the wavelength, and a value for a range is a mean over photon energy.", "The lowest plasmon is taken as the first energy at which ε₁ rises through zero with an ε₂ under 2, or under 5 if that zero is sharp. The strongest peak of energy loss can lie far higher. Over 8 eV ε₁ often grazes zero, so the plasmon can be many eV wide, and another zero could have counted. Its energy hasn't been tested against measurement."], "structure": {"cell": {"a": 5.284}, "sites": [["Nb", "6f", 0.2511, 0, 0.5], ["Sn", "1a", 0, 0, 0], ["Te", "1b", 0.5, 0.5, 0.5]], "relaxed_in": "r²SCAN", "starting_structure": "a guess, made by putting other elements into another crystal's structure, and relaxing or resizing it with learned potentials"}, "values": {"unscreened_plasma_energy_of_free_electrons_eV": 2.28, "lowest_plasmon_eV": 20.61, "interband_onset_eV": null, "reflectance_percent": {"450 nm": 56, "550 nm": 59, "633 nm": 57, "650 nm": 56}, "permittivity_at_633_nm": {"ε1": 7.4, "ε2": 29}, "interband_ε2": {"0.5 eV": 87, "0.75 eV": 56, "1 eV": 44, "1.25 eV": 41, "1.5 eV": 40, "2 eV": 30, "3 eV": 22, "5 eV": 8.8}, "colour_CIELAB": {"L*": 81, "a*": -2, "b*": 2, "C*": 3}, "sunlight_absorbed_by_an_opaque_piece_percent": 39, "daylight_through_a_10_nm_film_percent": 14, "absorption_of_a_small_sphere_in_water_um2_per_um3": {"400 to 700 nm": 9.7, "700 to 1350 nm": 3.6}, "mean_interband_ε2_from_800_to_2500_nm": 50}, "ground_state": {"method": "r²SCAN", "program": "dft", "energy_above_hull_meV_per_atom": 0, "magnetic_order": "none"}, "notes_on_the_results": {"notes": ["The mean ε₁ first rises through zero at 0.61 eV, but with an ε₂ of 71 that is too damped to count as a plasmon. The lowest zero that is sharp, or has little loss, is the plasmon at 20.61 eV.", "The mean ε₂ of the transitions between bands is already over 1 at 0.3 eV, the lowest energy that is looked at, so no onset is given. A clear window, in which it stays under 1 just above the plasmon, is looked for only where the plasmon lies under 5 eV.", "The absorption of a small sphere of it in water has no strong, clear peak between 0.5 and 5 eV, but rises to 61 μm² per μm³ by 5 eV. The sphere's plasmon needs ε₁ near −3.5 and a small ε₂."]}, "run_times": {"this_property": ["r²SCAN single point with independent-particle optics (8 atoms, 432 k-points, 74 empty bands, k·p interpolation between the k-points): 8.6 min on 4 vCPUs (AMD EPYC)."]}}